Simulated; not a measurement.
{"formula": "Ni2CoV2O8", "space_group": "Cmce", "property": "refractive index and optical absorption", "method": {"name": "r²SCAN+U by independent particles, moved to HSE06's gap, without excitons, local fields, phonons or spin–orbit coupling", "program": "dft", "known_error": "We have no test on magnets, and in our tests on 54 other crystals with direct gaps over 1.2 eV, it missed the refractive index measured below the gap by 3% on average."}, "notes": ["In a magnet one shift for all transitions is crude, and those within an ion's own shell, which colour many such crystals, are missing.", "The onsets share the error of HSE06's gap. In our tests on 44 magnetic insulators of 3d metals, HSE06 missed the measured gap, mostly an edge of absorption, by 0.7 eV on average, and was usually too wide.", "The remaining notes are on the crystal's structure and ground state.", "In our tests on oxides, the gap in r²SCAN with a U missed measured ones by 0.5 eV on average, and was about as often too wide as too narrow.", "r²SCAN+U can choose the wrong magnetic order, or give one to a crystal that really has none."], "caution": "The crystal's structure or ground state is in some doubt; see the notes after the results.", "structure": {"cell": {"a": 5.971, "b": 11.384, "c": 8.273}, "sites": [["Ni", "8e", 0.25, 0.1303, 0.25], ["Co", "4a", 0, 0, 0], ["V", "8f", 0, 0.1247, 0.6177], ["O", "8f", 0, 0.0006, 0.7523], ["O", "8f", 0, 0.2481, 0.2291], ["O", "16g", 0.2311, 0.1194, 0.4982]], "relaxed_in": "r²SCAN+U (U = 2.4 eV on Ni, 2.3 eV on Co and 1 eV on V)", "starting_structure": "a guess, made by putting other elements into another crystal's structure, and relaxing or resizing it with learned potentials"}, "values": {"refractive_index_at_long_wavelengths": 2.26, "electronic_permittivity": 5.11, "refractive_index_at_589_nm": 2.36, "refractive_index_at_589_nm_by_polarisation": {"along a": 2.38, "along b": 2.34, "along c": 2.37}, "birefringence_at_long_wavelengths": 0.047, "birefringence_at_589_nm": 0.048, "abbe_number": 15, "onset_of_direct_absorption_at_1_per_μm_eV": 3.5, "onset_above_band_gap_eV": 0.15, "onset_of_direct_absorption_at_10_per_μm_eV": 3.7, "direct_absorption_at_589_nm_per_μm": 0, "efficiency_of_an_ideal_solar_cell_0.5_μm_thick_by_direct_absorption_percent": 1.3}, "ground_state": {"method": "r²SCAN+U", "program": "dft", "energy_above_hull_meV_per_atom": 0, "magnetic_order": "ferromagnetic", "kind_of_order_is_decided_in_this_method": false}, "notes_on_the_results": {"notes": ["Every transition is moved up by 0.82 eV, which makes the least direct gap 3.36 eV, as in HSE06. That is also its band gap, to within 0.02 eV.", "The transition across r²SCAN+U's least direct gap, at Γ, is forbidden or nearly so: its Kane energy 2|p|²/m is under 0.01 eV. The first transition at that point whose mean Kane energy is 1 eV or more lies 1.38 eV higher.", "The polarisations' onsets lie close together: their spread, from where one reaches 1 per μm to where all do, is 0.06 eV.", "Up to 10 eV, the mean ε₂, smoothed by 0.1 eV, has a peak of 6.8 at 5.6 eV.", "The remaining notes are on the crystal's structure and ground state.", "The magnetic order is undecided, since the lowest states are too close to rank with confidence."]}, "run_times": {"this_property": ["HSE06 single point with band energies (26 atoms, 32 k-points, bands at 4 k-points, spin-polarised): 1.8 min on 16 vCPUs (AMD EPYC).", "r²SCAN+U single point with independent-particle optics (26 atoms, 160 k-points, 80-point k-mesh for the optics, 251 bands, k·p interpolation between the k-points, spin-polarised): 1.8 min on 16 vCPUs (AMD EPYC).", "r²SCAN+U single point with independent-particle optics (26 atoms, 160 k-points, 1 k-point for the optics, 88 empty bands, spin-polarised): 89 s on 16 vCPUs (AMD EPYC).", "Together these used 82 vCPU-minutes."]}}